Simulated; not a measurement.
{"kind": "a ferroelectric domain wall's energy and its barrier to moving", "material": "ZnO", "phase": "wurtzite (P6₃mc), whose non-polar parent has flat hexagonal layers. That phase is assumed, and needn't be the stable one, nor switch in practice", "condition": "a bulk crystal strained across its polar axis, by −3% in both directions, with c relaxed, as in a film", "wall": "180° wall on (31-40), an IDB* with a kink every 3½ cells, whose step moves those kinks", "method": "Plane-wave PAW DFT at 0 K, with no applied field and no zero-point energy, in our DFT code, whose builds are named with the runs below. The main method is r²SCAN+rVV10, on whose forces the structures were relaxed. The periodic cell has 140 sites and two walls, and is 26 Å long. Its first two vectors are the single domain's, and its third was free, under that domain's own stress, so that the energies are enthalpies. The two domains were joined at a plane and relaxed, from 3 starts. The learned potential PET-MAD then relaxed 15 shaken or shifted copies of one wall, and found no other low form that passed our tests. The step is a climbing elastic band of 7 images, on which one wall moves by 0.75 Å to its next like place, everywhere at once. PET-MAD relaxed 4 starting paths, and DFT 1 of them, with steps that the potential proposed. All that was done again in r²SCAN and PBEsol, each from its own relaxed crystal. The values in LDA and HSE06 are single points on the main method's structures, stretched to each one's own lattice, which tend to agree better than separate relaxations would. Our DFT code's energies are on a 4×2×1 k-mesh through Γ, where the relaxations had it shifted, at a cutoff of 540 eV (510 in HSE06). Its search for lower electronic states was on for each of those points, which were closed shells, without spin. A real wall moves far more easily, by small nuclei and with the help of heat.", "numerical_checks": "In a few early wurtzites and PbTiO₃, VASP's wall energies and barriers on the same structures lay within 3% of these. In 19 walls a search three times as wide changed no energy by over 0.1%, and lowered no barrier by over 3.4 mJ/m² (7%). In short cells of 17 wurtzites and PbTiO₃ the RPA's wall energies lay 3 to 14% over r²SCAN's, and its barriers within 9%. In AgI, CuI and CuBr its energies were 25 to 290% higher, and its barriers up to 41%. In nine fluorites its energies lay within 3%, but for the Pbca wall's, which were about 10 mJ/m² (35 to 71%) lower, and its barriers were up to 54% higher. In longer cells GaN's values moved by under 1%, and the energy and barrier of PbTiO₃'s 90° wall by 1.5 and 11%.", "series": ["The 180° wall on (31-40), an IDB* with a kink every 3½ cells, whose step moves those kinks, in bulk ZnO that is strained across its polar axis, changing the biaxial strain"], "lab_check": "No measured barrier or binding energy was found, nor any directly measured wall energy, so those are unchecked. The main method met five of six marks on walls' structure and gap, which were set beforehand. At GaN's (10-10) wall one domain's Ga layers lie 7.5 pm along c from the other's N layers, against a measured 8 ± 1 (7% less), and the wall expands by 4.7 pm, against 0 ± 4, which is the miss (1.7% of the planes' spacing; Labat et al., doi:10.1021/acsnano.5b03857). That plane is lower than (11-20), as is seen. The gap there is unchanged within 0.4%, where luminescence suggests a fall of 0.55% (arXiv:1607.04036). That met its mark only barely, so small changes of a gap shouldn't be trusted. In GaN with 31% Sc, the steps between facing columns are 2% larger for the metals, and 15% smaller for N, than those imaged in a film that its authors modelled at that share (arXiv:2312.08645).", "wall_energy_mJ_per_m2": {"r²SCAN+rVV10": 249.3, "r²SCAN": 224.3, "PBEsol": 215.4, "LDA": 250.4, "HSE06": 193.0}, "barrier_to_one_step_mJ_per_m2": {"r²SCAN+rVV10": 98.3, "r²SCAN": 95.5, "PBEsol": 94.4, "LDA": 105.2, "HSE06": 94.0}, "agreement": "The methods agree on the sign of the wall's energy, and span 23% of the largest value. The methods agree on the sign of the barrier, and span 11% of the largest value.", "frame": "The wall lies in the xy plane, with the domain A above it and B below, and a step moves it upwards, so that B grows. From the non-polar parent, A's cations are shifted against its anions towards +x, and B's towards −x, and at a 90° wall both towards +z as well. A row is a line of atoms along x.", "in_r²SCAN+rVV10": {"single_domain": {"lattice_Å": {"a": 3.129, "c": 5.355}, "tensile_stress_GPa": {"a": -6.8, "c": 0.0}, "change_of_polarisation_as_the_wall_passes_by_Berry_phases_µC_per_cm2": 198.0}, "expansion_across_the_wall_pm": 9, "offset_of_A's_cation_lattice_from_B's_along_x_and_y_pm": [80, -2], "rows_across_the_wall": {"columns": "element, height above the wall (Å), shift along x (Å) from the middle of its three anions in the basal plane and the two along c", "rows": ["Zn -6.1 -0.729", "Zn -5.9 -0.730", "Zn -5.4 -0.729", "Zn -5.1 -0.729", "Zn -4.6 -0.734", "Zn -4.4 -0.728", "Zn -3.9 -0.736", "Zn -3.6 -0.732", "Zn -3.1 -0.734", "Zn -2.9 -0.728", "Zn -2.4 -0.730", "Zn -2.1 -0.720", "Zn -1.6 -0.555", "Zn -1.4 -0.722", "Zn -0.9 -0.556", "Zn -0.6 -0.547", "Zn -0.1 -0.548", "Zn 0.1 0.548", "Zn 0.6 0.547", "Zn 0.9 0.556", "Zn 1.4 0.722", "Zn 1.6 0.555", "Zn 2.1 0.720", "Zn 2.4 0.730", "Zn 2.9 0.728", "Zn 3.1 0.734", "Zn 3.6 0.732", "Zn 3.9 0.736", "Zn 4.4 0.727", "Zn 4.6 0.734", "Zn 5.1 0.728", "Zn 5.4 0.730", "Zn 5.9 0.731", "Zn 6.1 0.728", "Zn 6.6 0.729"]}, "bonds_and_charges": {"about": "An ion's neighbours are the counter-ions within 1.27 times the mean of its three shortest bonds.", "in_a_domain": {"Zn": {"ions_by_number_of_neighbours": {"4": 2}, "shortest_mean_longest_bond_Å": [1.948, 1.948, 1.948], "least_and_most_Bader_charge": [1.29, 1.29]}, "O": {"least_and_most_Bader_charge": [-1.29, -1.29]}}, "within_2.9_Å_of_the_wall": {"Zn": {"ions_by_number_of_neighbours": {"4": 16}, "shortest_mean_longest_bond_Å": [1.908, 1.943, 2.002], "least_and_most_Bader_charge": [1.29, 1.3]}, "O": {"least_and_most_Bader_charge": [-1.3, -1.29]}}, "the_same_at_the_top_of_the_step": {"Zn": {"ions_by_number_of_neighbours": {"3": 1, "4": 15}, "shortest_mean_longest_bond_Å": [1.887, 1.941, 2.093], "least_and_most_Bader_charge": [1.28, 1.3]}, "O": {"least_and_most_Bader_charge": [-1.31, -1.28]}}}, "step": {"wall's_area_in_the_cell_Å2": 60.4, "images'_energies_meV": [0, 131, 313, 370, 327, 371, 318, 136, 0], "share_of_the_step's_dipole_by_formal_charges": [0.0, 0.12, 0.24, 0.35, 0.5, 0.65, 0.76, 0.88, 1.0], "furthest_move": "Zn, by 0.70 Å", "order": "The cell's 2 moving rows go one after another.", "field_that_would_tilt_every_image_below_the_start_to_first_order_MV_per_cm": 23.0}}, "in_r²SCAN": {"lattice_Å": {"a": 3.139, "c": 5.366}, "tensile_stress_GPa": {"a": -7.0, "c": 0.0}, "change_of_polarisation_as_the_wall_passes_by_Berry_phases_µC_per_cm2": 196.0}, "in_PBEsol": {"lattice_Å": {"a": 3.133, "c": 5.367}, "tensile_stress_GPa": {"a": -6.7, "c": 0.0}, "change_of_polarisation_as_the_wall_passes_by_Berry_phases_µC_per_cm2": 197.4}, "band_edges": {"about": "On the k-mesh, with the potentials lined up in the middles of the domains.", "r²SCAN+rVV10": {"gap_of_a_single_domain_eV": 1.168, "gap_of_the_cell_with_walls_eV": 1.161, "shifts_of_its_valence_and_conduction_edges_eV": [0.05, 0.05]}, "HSE06": {"gap_of_a_single_domain_eV": 2.497, "gap_of_the_cell_with_walls_eV": 2.506, "shifts_of_its_valence_and_conduction_edges_eV": [0.04, 0.05]}}, "structure_in_r²SCAN+rVV10": {"about": "The atoms within 5.5 Å of the plane where the domains were joined, in Å.", "cell": [[5.355, 0.0, 0.0], [0.0, 11.282, 0.0], [0.0, 6.471, 26.488]], "atoms": ["Zn 2.201 5.125 -5.438", "O 0.252 5.125 -5.436", "Zn -0.477 0.347 -5.171", "O 2.930 0.348 -5.173", "Zn 2.197 2.088 -4.694", "O 0.252 2.089 -4.689", "Zn -0.475 8.588 -4.418", "O 2.930 8.587 -4.422", "Zn 2.196 -0.960 -3.933", "O 0.252 -0.958 -3.926", "Zn -0.478 5.558 -3.682", "O 2.930 5.553 -3.683", "Zn 2.199 7.283 -3.173", "O 0.253 7.286 -3.167", "Zn -0.474 2.519 -2.929", "O 2.936 2.525 -2.940", "Zn 2.203 4.251 -2.424", "O 0.259 4.251 -2.431", "Zn -0.467 -0.521 -2.159", "O 2.942 -0.526 -2.177", "Zn 2.242 1.210 -1.722", "O 0.241 1.213 -1.708", "Zn -0.466 7.728 -1.401", "O 2.943 7.719 -1.417", "Zn 2.245 9.450 -0.949", "O 0.244 9.455 -0.936", "Zn -0.427 4.719 -0.691", "O 2.926 4.700 -0.694", "Zn 2.252 6.409 -0.179", "O 0.251 6.425 -0.171", "Zn 0.267 1.648 0.181", "O 2.269 1.632 0.172", "Zn 2.947 3.339 0.690", "O -0.406 3.358 0.692", "Zn 0.275 9.889 0.954", "O 2.275 9.884 0.941", "Zn 2.986 0.330 1.403", "O -0.423 0.339 1.420", "Zn 0.278 6.850 1.723", "O 2.279 6.847 1.708", "Zn 2.986 8.579 2.165", "O -0.422 8.584 2.183", "Zn 0.317 3.808 2.422", "O 2.261 3.808 2.429", "Zn 2.994 5.539 2.928", "O -0.416 5.534 2.939", "Zn 0.321 0.774 3.176", "O 2.267 0.770 3.170", "Zn 2.998 2.500 3.679", "O -0.410 2.505 3.680", "Zn 0.324 9.018 3.940", "O 2.267 9.015 3.933", "Zn 2.995 10.752 4.424", "O -0.411 10.753 4.426", "Zn 0.323 5.973 4.692", "O 2.268 5.972 4.687", "Zn 2.996 7.711 5.179", "O -0.410 7.710 5.181", "Zn 0.320 2.934 5.434", "O 2.268 2.934 5.432"]}, "run_times": ["r²SCAN+rVV10 relaxation of the unit cell in our DFT code, with starts or steps proposed by the learned potential PET-MAD, and its Berry phases, 2 runs (4 atoms): 22 to 23 s each on 8 vCPUs (AMD EPYC).", "r²SCAN+rVV10 relaxations and elastic bands of a clean wall in our DFT code, with starts or steps proposed by the learned potential PET-MAD (140 atoms): 1,623 s on 8 vCPUs (AMD EPYC).", "r²SCAN+rVV10 single points in our DFT code, with a search for lower electronic states (140 atoms): 196 s on 8 vCPUs (AMD EPYC).", "LDA relaxation of the unit cell in our DFT code, with starts or steps proposed by the learned potential PET-MAD, and its Berry phases, 2 runs (4 atoms): 22 to 41 s each on 8 vCPUs (AMD EPYC).", "LDA single points in our DFT code, with a search for lower electronic states (140 atoms): 132 s on 8 vCPUs (AMD EPYC).", "HSE06 relaxation of the unit cell in our DFT code, with starts or steps proposed by the learned potential PET-MAD, 2 runs (4 atoms): 25 to 36 s each on 8 vCPUs (AMD EPYC).", "HSE06 single points in our DFT code, with a search for lower electronic states (140 atoms): 63 s on one H200.", "r²SCAN relaxation of the unit cell in our DFT code, with starts or steps proposed by the learned potential PET-MAD, and its Berry phases, 2 runs (4 atoms): 23 s each on 8 vCPUs (AMD EPYC).", "r²SCAN relaxations and elastic bands of a clean wall in our DFT code, with starts or steps proposed by the learned potential PET-MAD (140 atoms): 1,442 s on 8 vCPUs (AMD EPYC).", "r²SCAN single points in our DFT code, with a search for lower electronic states (140 atoms): 190 s on 8 vCPUs (AMD EPYC).", "PBEsol relaxation of the unit cell in our DFT code, with starts or steps proposed by the learned potential PET-MAD, and its Berry phases, 2 runs (4 atoms): 19 to 30 s each on 8 vCPUs (AMD EPYC).", "PBEsol relaxations and elastic bands of a clean wall in our DFT code, with starts or steps proposed by the learned potential PET-MAD (140 atoms): 1,235 s on 8 vCPUs (AMD EPYC).", "PBEsol single points in our DFT code, with a search for lower electronic states (140 atoms): 132 s on 8 vCPUs (AMD EPYC)."]}